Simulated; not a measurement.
{"material": "Ni(111) on SiO₂(001) (α-cristobalite structure)", "family": "metal films on oxides and halides", "design": {"metal": "Ni(111)", "substrate": "cristobalite-SiO2(001)"}, "interface": "Ni(111) on SiO₂(001) (α-cristobalite structure)", "metal_structure": "fcc", "model": "A clean film on a clean face, at 0 K. It is strained to a common cell with at least six of its atoms to a layer, and never to a smaller one or a multiple of that, even where the two lattices match, so it usually meets the face at many different sites. The work of adhesion is the work to part them, or twice the metal's surface energy if that is less. The contact angle follows from it by the Young–Dupré equation.", "method": "r²SCAN+rVV10 with PAW at 450 eV, in the DFT code. The learned potential PET-MAD searched for the face's reconstruction and the film's placing, and DFT relaxed the lowest that it found, with the ceramic's lower half held and the film's outer layers rigid. There is no dipole correction. The ceramic's surface energy is that of the lowest reconstruction that PET-MAD found in short searches of the face's smallest cell and of larger ones, by r²SCAN+rVV10, with its own PAW datasets and a smooth cutoff centred on 540 eV. It was relaxed on the slab's top, and the underside's share was taken off, so that the value is for a slab with it on both faces. A longer search might lower it. Each material's crystal, the ceramic's surface energy, the metal's and an insulator's band edges were calculated once beforehand, and aren't among this design's timed runs. The crystals and edges are from the DFT code, and a surface energy whose method isn't given above is from the DFT code.", "check_against_measurements": {"summary": "The work of adhesion was compared with published wetting, mostly read at second hand (Harding 1970, Ogino 1973, Li 1992, Gladkikh 2015, and others). Nearly all is of liquid drops, whose works were divided by 0.78, the median ratio of the liquids' measured tensions to the calculated surface energies. On 46 pairs, changes were 0.73 J/m² off, against 0.84 for predicting none, but changes of substrate alone were no better than predicting none, and Fe, Co and Ni on silica came out about 1 J/m² too low. So the least change is supported only for a change of metal. A single contact angle, fitted to all pairs, does better, at 0.60. Pairs that reacted in the laboratory were left out, though some are allowed here, such as Ti on MgO. The angle was not scored, and the height and the barrier are unchecked. Three pairs that were found later, on Y₂O₃ and BaTiO₃, were missed by 0.4 to 0.6 J/m², and leave those figures nearly as they are. Only 16 of the listed crystals were compared, so the rest are unchecked, as are films of Sb, Bi and compounds.", "properties": {"work of adhesion": {"bar": "missed, with an error in a change of 0.73 J/m² where at most 0.45 was allowed, and 73% of signs right where 80% were needed", "least_change_taken_as_resolved": "0.8 J/m²"}}, "failed": {"a work of adhesion's change between two substrates": "an error in a change of 0.68 J/m², against a bar of 0.45 and 0.60 for predicting no change"}}, "warnings": ["The pair was screened for reactions by a potential with no spin, which can miss this metal's."], "caution": "Some of these results are doubtful; see the notes after them.", "work_of_adhesion_J_per_m2": null, "work_to_part_J_per_m2": null, "work_to_part_before_sides_relax_J_per_m2": null, "work_to_part_by_PET_MAD_J_per_m2": null, "given_back_as_sides_relax_J_per_m2": null, "contact_angle_degrees": null, "metal_surface_energy_J_per_m2": 2.47, "ceramic_surface_energy_mean_of_both_faces_J_per_m2": 0.92, "first_layer_above_highest_ceramic_atom_angstrom": 1.45, "first_layer_to_nearest_ceramic_atom": {"Ni–O": {"least_angstrom": 1.99, "mean_angstrom": 2.35, "film_atoms": 14, "film_atoms_near_the_least": 8, "near_means_within_angstrom": 0.35}, "Ni–Si": {"least_angstrom": 2.2, "mean_angstrom": 2.72, "film_atoms": 14, "film_atoms_near_the_least": 5, "near_means_within_angstrom": 0.35}}, "in_the_top_angstrom_of_a_cell_of_the_bare_face": "2 O and 1 Si, for the reconstruction under the film", "area_angstrom2": 71.9, "film_principal_strains": [0.0362, -0.0469], "angle_as_laid_between_film_shortest_in_plane_bond_and_face_shortest_repeat_degrees": 0.0, "k_mesh": [5, 2, 1], "electron_barrier_with_HSE06_edges_eV": 3.4, "ceramic_HSE06_gap_on_its_mesh_eV": 7.63, "barrier_range_over_the_middle_atoms_eV": 0.23, "barrier_definition": "The bulk's HSE06 conduction edge, lined up on the electrostatic potential at the slab's middle atoms, less the slab's r²SCAN+rVV10 Fermi level. The range is the span of those atoms' line-ups. That span is between single sites of a thin, relaxed slab, and isn't the mean's error. In 173 test designs the innermost atoms alone moved the mean by at most about 0.25 eV.", "bulk_HSE06_and_r2SCAN_edges_seconds_on_16_CPUs": 22, "crystals": ["SiO₂ is indexed in P41212, with a = 4.897 Å, c = 6.746 Å, as DFT relaxed it. It started from the Crystallography Open Database's entry 9009686, which PET-MAD relaxed first."], "structure_relaxed_by_PET_MAD": {"cell_angstrom": [[4.897, 0.0, 0.0], [0.0, 14.691, 0.0], [0.0, 0.0, 31.263]], "elements": ["O", "O", "O", "Si", "Si", "Si", "O", "O", "O", "O", "O", "O", "Si", "Si", "Si", "O", "O", "O", "O", "O", "O", "Si", "Si", "Si", "O", "O", "O", "O", "O", "O", "Si", "Si", "Si", "O", "O", "O", "O", "O", "O", "Si", "Si", "Si", "O", "O", "O", "O", "O", "O", "Si", "Si", "Si", "O", "O", "O", "O", "O", "O", "Si", "Si", "Si", "O", "O", "O", "O", "O", "O", "Si", "Si", "Si", "O", "O", "O", "Ni", "Ni", "Ni", "Ni", "Ni", "Ni", "Ni", "Ni", "Ni", "Ni", "Ni", "Ni", "Ni", "Ni", "Ni", "Ni", "Ni", "Ni", "Ni", "Ni", "Ni", "Ni", "Ni", "Ni", "Ni", "Ni", "Ni", "Ni", "Ni", "Ni", "Ni", "Ni", "Ni", "Ni", "Ni", "Ni", "Ni", "Ni", "Ni", "Ni", "Ni", "Ni", "Ni", "Ni", "Ni", "Ni", "Ni", "Ni", "Ni", "Ni", "Ni", "Ni", "Ni", "Ni", "Ni", "Ni"], "positions_angstrom": [[1.147, 1.602, 5.5], [1.147, 6.499, 5.5], [1.147, 11.396, 5.5], [1.541, 2.886, 6.191], [1.541, 7.783, 6.191], [1.541, 12.68, 6.191], [3.012, 3.51, 6.319], [3.012, 8.407, 6.319], [3.012, 13.304, 6.319], [0.602, 3.776, 7.143], [0.602, 8.673, 7.143], [0.602, 13.57, 7.143], [3.949, 3.969, 7.555], [3.949, 8.866, 7.555], [3.949, 13.763, 7.555], [3.718, 0.605, 7.981], [3.718, 5.502, 7.981], [3.718, 10.399, 7.981], [3.603, 3.058, 8.854], [3.603, 7.955, 8.854], [3.603, 12.852, 8.854], [3.369, 1.516, 9.265], [3.369, 6.412, 9.265], [3.369, 11.31, 9.265], [1.819, 1.313, 9.672], [1.819, 6.21, 9.672], [1.819, 11.106, 9.672], [4.269, 1.137, 10.552], [4.269, 6.034, 10.552], [4.269, 10.931, 10.552], [0.919, 0.921, 10.955], [0.919, 5.818, 10.955], [0.919, 10.715, 10.955], [1.147, 4.272, 11.356], [1.147, 9.169, 11.356], [1.147, 14.066, 11.356], [1.299, 1.825, 12.242], [1.312, 6.718, 12.237], [1.259, 11.623, 12.248], [1.495, 3.374, 12.648], [1.534, 8.264, 12.637], [1.472, 13.167, 12.669], [3.029, 3.663, 13.053], [3.074, 8.509, 13.054], [2.992, 13.336, 13.184], [0.572, 3.714, 13.933], [0.631, 8.605, 13.931], [0.549, 13.578, 13.928], [3.934, 3.979, 14.346], [3.991, 8.854, 14.335], [3.928, 13.717, 14.44], [3.628, 0.548, 14.89], [3.779, 5.514, 14.825], [3.819, 10.398, 14.771], [3.463, 3.063, 15.586], [3.586, 7.972, 15.628], [3.725, 12.782, 15.755], [3.253, 1.553, 16.088], [3.381, 6.444, 16.079], [3.535, 11.223, 16.127], [1.736, 1.315, 16.588], [1.857, 6.189, 16.535], [2.024, 10.987, 16.635], [4.187, 1.328, 17.388], [4.306, 6.13, 17.391], [4.492, 10.706, 17.35], [0.817, 1.074, 17.903], [0.965, 5.797, 17.83], [1.135, 10.38, 17.848], [1.121, 4.184, 18.173], [1.391, 8.756, 18.082], [0.881, 14.16, 18.403], [3.517, 16.866, 19.775], [5.971, 16.832, 19.823], [4.879, 18.92, 19.752], [3.856, 21.093, 19.678], [7.314, 18.97, 19.667], [6.329, 21.103, 19.862], [5.222, 23.159, 19.685], [4.219, 25.288, 19.713], [7.626, 23.216, 19.6], [6.712, 25.347, 19.906], [5.614, 27.337, 19.677], [4.538, 14.732, 19.879], [8.074, 27.348, 19.885], [7.052, 14.758, 19.793], [3.298, 15.467, 21.753], [5.763, 15.486, 21.823], [4.704, 17.579, 21.784], [3.632, 19.666, 21.677], [7.173, 17.591, 21.771], [6.093, 19.676, 21.794], [5.041, 21.778, 21.763], [3.969, 23.851, 21.665], [7.534, 21.793, 21.768], [6.425, 23.858, 21.777], [5.386, 25.979, 21.757], [4.353, 28.056, 21.819], [7.876, 25.962, 21.837], [6.783, 28.053, 21.792], [3.102, 14.087, 23.762], [5.55, 14.087, 23.762], [4.501, 16.186, 23.762], [3.452, 18.285, 23.762], [6.95, 16.186, 23.762], [5.9, 18.285, 23.762], [4.851, 20.383, 23.762], [3.802, 22.482, 23.762], [7.299, 20.383, 23.762], [6.25, 22.482, 23.762], [5.201, 24.581, 23.762], [4.151, 26.679, 23.762], [7.649, 24.581, 23.762], [6.6, 26.679, 23.762], [3.335, 16.886, 25.764], [5.784, 16.886, 25.764], [4.734, 18.984, 25.764], [3.685, 21.083, 25.764], [7.183, 18.984, 25.764], [6.134, 21.083, 25.764], [5.084, 23.182, 25.764], [4.035, 25.28, 25.764], [7.533, 23.182, 25.764], [6.483, 25.28, 25.764], [5.434, 27.379, 25.764], [4.385, 14.787, 25.764], [7.882, 27.379, 25.764], [6.833, 14.787, 25.764]]}, "structure_relaxed_by_DFT": {"cell_angstrom": [[4.897, 0.0, 0.0], [0.0, 14.691, 0.0], [0.0, 0.0, 31.263]], "elements": ["O", "O", "O", "Si", "Si", "Si", "O", "O", "O", "O", "O", "O", "Si", "Si", "Si", "O", "O", "O", "O", "O", "O", "Si", "Si", "Si", "O", "O", "O", "O", "O", "O", "Si", "Si", "Si", "O", "O", "O", "O", "O", "O", "Si", "Si", "Si", "O", "O", "O", "O", "O", "O", "Si", "Si", "Si", "O", "O", "O", "O", "O", "O", "Si", "Si", "Si", "O", "O", "O", "O", "O", "O", "Si", "Si", "Si", "O", "O", "O", "Ni", "Ni", "Ni", "Ni", "Ni", "Ni", "Ni", "Ni", "Ni", "Ni", "Ni", "Ni", "Ni", "Ni", "Ni", "Ni", "Ni", "Ni", "Ni", "Ni", "Ni", "Ni", "Ni", "Ni", "Ni", "Ni", "Ni", "Ni", "Ni", "Ni", "Ni", "Ni", "Ni", "Ni", "Ni", "Ni", "Ni", "Ni", "Ni", "Ni", "Ni", "Ni", "Ni", "Ni", "Ni", "Ni", "Ni", "Ni", "Ni", "Ni", "Ni", "Ni", "Ni", "Ni", "Ni", "Ni"], "positions_angstrom": [[1.147, 1.602, 5.5], [1.147, 6.499, 5.5], [1.147, 11.396, 5.5], [1.541, 2.886, 6.191], [1.541, 7.783, 6.191], [1.541, 12.68, 6.191], [3.012, 3.51, 6.319], [3.012, 8.407, 6.319], [3.012, 13.304, 6.319], [0.602, 3.776, 7.143], [0.602, 8.673, 7.143], [0.602, 13.57, 7.143], [3.949, 3.969, 7.555], [3.949, 8.866, 7.555], [3.949, 13.763, 7.555], [3.718, 0.605, 7.981], [3.718, 5.502, 7.981], [3.718, 10.399, 7.981], [3.603, 3.058, 8.854], [3.603, 7.955, 8.854], [3.603, 12.852, 8.854], [3.369, 1.516, 9.265], [3.369, 6.412, 9.265], [3.369, 11.31, 9.265], [1.819, 1.313, 9.672], [1.819, 6.21, 9.672], [1.819, 11.106, 9.672], [4.269, 1.137, 10.552], [4.269, 6.034, 10.552], [4.269, 10.931, 10.552], [0.919, 0.921, 10.955], [0.919, 5.818, 10.955], [0.919, 10.715, 10.955], [1.147, 4.272, 11.356], [1.147, 9.169, 11.356], [1.147, 14.066, 11.356], [1.309, 1.828, 12.235], [1.319, 6.719, 12.23], [1.266, 11.628, 12.243], [1.507, 3.377, 12.649], [1.547, 8.263, 12.638], [1.483, 13.171, 12.671], [3.045, 3.675, 13.027], [3.093, 8.503, 13.034], [3.009, 13.35, 13.16], [0.582, 3.716, 13.93], [0.647, 8.605, 13.93], [0.563, 13.592, 13.925], [3.94, 3.997, 14.333], [4.001, 8.857, 14.326], [3.935, 13.737, 14.429], [3.637, 0.57, 14.868], [3.8, 5.537, 14.794], [3.835, 10.411, 14.724], [3.434, 3.086, 15.556], [3.583, 7.982, 15.614], [3.715, 12.792, 15.727], [3.22, 1.575, 16.061], [3.383, 6.448, 16.065], [3.526, 11.227, 16.084], [1.693, 1.322, 16.51], [1.855, 6.17, 16.485], [2.002, 10.985, 16.54], [4.147, 1.377, 17.368], [4.311, 6.128, 17.368], [4.478, 10.713, 17.306], [0.794, 1.063, 17.845], [0.982, 5.752, 17.798], [1.14, 10.384, 17.783], [1.098, 4.134, 18.072], [1.378, 8.77, 17.99], [0.838, 14.143, 18.264], [3.51, 16.827, 19.699], [5.964, 16.826, 19.789], [4.86, 18.915, 19.724], [3.838, 21.074, 19.601], [7.3, 18.943, 19.632], [6.309, 21.09, 19.852], [5.204, 23.149, 19.644], [4.182, 25.278, 19.669], [7.61, 23.2, 19.565], [6.67, 25.354, 19.874], [5.593, 27.333, 19.607], [4.525, 14.711, 19.837], [8.05, 27.34, 19.824], [7.023, 14.744, 19.751], [3.287, 15.467, 21.722], [5.75, 15.484, 21.792], [4.698, 17.577, 21.749], [3.625, 19.67, 21.66], [7.172, 17.591, 21.732], [6.084, 19.669, 21.766], [5.04, 21.78, 21.734], [3.969, 23.856, 21.654], [7.531, 21.794, 21.728], [6.424, 23.862, 21.742], [5.384, 25.984, 21.736], [4.338, 28.056, 21.787], [7.869, 25.97, 21.796], [6.776, 28.06, 21.754], [3.112, 14.082, 23.748], [5.56, 14.082, 23.748], [4.511, 16.181, 23.748], [3.461, 18.28, 23.748], [6.959, 16.181, 23.748], [5.91, 18.28, 23.748], [4.86, 20.378, 23.748], [3.811, 22.477, 23.748], [7.309, 20.378, 23.748], [6.26, 22.477, 23.748], [5.21, 24.576, 23.748], [4.161, 26.675, 23.748], [7.659, 24.576, 23.748], [6.609, 26.675, 23.748], [3.345, 16.881, 25.749], [5.793, 16.881, 25.749], [4.744, 18.979, 25.749], [3.695, 21.078, 25.749], [7.192, 18.979, 25.749], [6.143, 21.078, 25.749], [5.094, 23.177, 25.749], [4.044, 25.275, 25.749], [7.542, 23.177, 25.749], [6.493, 25.275, 25.749], [5.444, 27.374, 25.749], [4.394, 14.782, 25.749], [7.892, 27.374, 25.749], [6.843, 14.782, 25.749]]}, "notes_on_the_results": {"warnings": ["The film wasn't laid on the reconstruction whose surface energy is given, but on a costlier one. On the lower one its height, its structure and any barrier could differ a good deal."], "why_null": "Values of work_of_adhesion_J_per_m2, work_to_part_J_per_m2, work_to_part_before_sides_relax_J_per_m2, work_to_part_by_PET_MAD_J_per_m2, given_back_as_sides_relax_J_per_m2 and contact_angle_degrees that aren't known to be sound are left out."}, "run_times": ["search of a film's placings with PET-MAD (128 atoms): 155 s on 16 vCPUs (AMD EPYC).", "r²SCAN+rVV10 relaxation of a slab (128 atoms): 410 s on 60 vCPUs (AMD EPYC).", "r²SCAN+rVV10 relaxation of a slab, 4 runs (56 to 72 atoms): 28 to 679 s each on 16 vCPUs (AMD EPYC, Intel Xeon).", "r²SCAN+rVV10 levels of a slab (128 atoms): 123 s on 60 vCPUs (AMD EPYC)."]}